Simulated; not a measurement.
{"formula": "Na3Bi2MnSe6", "space_group": "P-1", "property": "orbital make-up of the electronic states", "method": {"name": "r²SCAN+rVV10, with Löwdin's projections of the states", "program": "our DFT code", "known_error": "In our tests on 61 crystals, our DFT code and VASP agreed within 0.05 eV on a centre and 1 point on a share nine times in ten, but another choice of orbitals often changes a share by 10 to 60% of itself, and typically moves a centre by 0.1 eV, or by 0.3 for an early metal's d and 0.7 for a metal's p."}, "notes": ["Our DFT code projects the states on free atoms' orbitals, made orthogonal by Löwdin's method, and our own script averages over energy, so counts and shares are approximate.", "A shell's centre is the mean energy of the middle 80% of its filled states, over all its element's atoms, and its marks are the means around their 10% and 90% points. Its count includes its share of the bonds, so a formally empty shell has one too.", "Energies are from the valence-band top, and states are counted down to −12 eV, or −17 for Bi 6s, Bi 6p and Se 4p. A shell may have gaps between its marks, so its centre is a mean and needn't be a level. Weight in a distant band can pull a mark far out, and the centre too.", "The shares of the highest filled and the lowest empty state are means over any states that are degenerate with them. Those within 0.3 eV can differ, since a flatter band nearby can outweigh that state.", "The rest of the states lies in shells that aren't named, such as most elements' outer s, or in no orbital, as between the atoms. Most metals' empty p shells aren't projected on, so their neighbours' counts and shares take in part of that weight.", "These states are calculated without spin–orbit coupling, which would split Bi 6p and Se 4p.", "The remaining notes are on the crystal's structure and ground state.", "Without spin–orbit coupling, the gap in r²SCAN+rVV10 of a compound of Pb, Bi or Po can be far wider than the real one, as it is in PbTe and Bi₂Te₃.", "r²SCAN+rVV10 can choose the wrong magnetic order, or give one to a crystal that really has none."], "structure": {"cell": {"a": 7.031, "b": 7.04, "c": 7.282, "alpha": 80.47, "beta": 71.19, "gamma": 60.7}, "sites": [["Na", "1a", 0, 0, 0], ["Na", "2i", 0.3266, 0.3481, 0.9987], ["Bi", "2i", 0.1611, 0.6648, 0.5006], ["Mn", "1f", 0.5, 0, 0.5], ["Se", "2i", 0.0964, 0.3194, 0.7433], ["Se", "2i", 0.2803, 0.9988, 0.2787], ["Se", "2i", 0.4265, 0.7028, 0.7226]], "relaxed_in": "r²SCAN+rVV10", "starting_structure": "a calculated one from the Alexandria database"}, "values": {"filled_shells": {"Bi 6s": {"electrons_per_atom": 2.0, "centre_eV": -10.17, "lower_mark_eV": -13.6, "upper_mark_eV": -3.2}, "Bi 6p": {"electrons_per_atom": 2.3, "centre_eV": null, "lower_mark_eV": null, "upper_mark_eV": -2.1}, "Mn 3d": {"electrons_per_atom": 5.3, "centre_eV": -3.26, "lower_mark_eV": -4.2, "upper_mark_eV": -1.6}, "Se 4p": {"electrons_per_atom": 4.8, "centre_eV": -2.27, "lower_mark_eV": -4.3, "upper_mark_eV": -0.7}}, "shares_within_0.3_eV_of_the_valence_band_top_percent": {"Se 4p": 80, "Mn 3d": 10, "Bi 6s": 6, "Bi 6p": 1, "the rest": 3}, "shares_within_0.3_eV_of_the_conduction_band_bottom_percent": {"Se 4p": 66, "Mn 3d": 25, "Bi 6p": 2, "the rest": 6}, "shares_of_the_highest_filled_state_percent": {"Se 4p": 81, "Mn 3d": 11, "Bi 6s": 5, "the rest": 2}, "shares_of_the_lowest_empty_state_percent": {"Se 4p": 60, "Mn 3d": 26, "Bi 6p": 4, "the rest": 9}, "other_spins_edge_below_the_valence_band_top_eV": 0.07, "other_spins_edge_above_the_conduction_band_bottom_eV": 1.62, "top_and_bottom_have_opposite_spins": false}, "ground_state": {"method": "r²SCAN+rVV10", "program": "our DFT code", "energy_above_hull_meV_per_atom": 33, "magnetic_order": "ferromagnetic"}, "notes_on_the_results": {"notes": ["Part of Bi 6p lies far down, among the s bands, which pull its lower mark down to −11.1 eV, and can pull its centre too, which comes out at −4.14 eV, so neither is given as a value.", "The remaining notes are on the crystal's structure and ground state.", "The crystal's relaxation began in space group C2/m with 12 atoms in the primitive cell, and didn't keep that symmetry."]}, "run_times": {"this_property": ["Our DFT code, r²SCAN+rVV10 single point with density of states (24 atoms, 75 k-points, 320-point k-mesh for the density of states, spin-polarised): 21 min on 16 vCPUs (Intel Xeon)."]}}